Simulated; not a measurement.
{"formula": "Sr3Pd4In4", "space_group": "Immm", "property": "relaxed structure and formation energy", "method": {"name": "r²SCAN", "program": "dft", "known_error": "On alloys and other crystals with few anions or none in our tests, it missed measured formation enthalpies by 0.05 eV per atom and volumes by 1.5% on average. Its competing phases and elements may have used any of our builds. Put on one zero, their energies agreed within 0.13 meV per atom in nine of ten, but about one magnetic run in fifty ended in another state."}, "notes": ["A learned potential took the relaxation's first steps, and DFT finished it. No distortion of lower symmetry was looked for, except any that an order of spins or orbitals brings, so the crystal may be unstable against one.", "The hull is built from a list of measured and predicted phases of these elements, in the same method. Most of those were relaxed by a learned potential and then loosely by DFT, which in a few left the potential's cell as it was.", "In our tests the cohesive energies of 22 transition metals missed by 0.4 eV per atom on average, and a compound carries its elements' errors in proportion.", "The states at the Fermi level are averaged over about 0.1 eV.", "A label such as Sr1 counts that element's sites, in the structure's order.", "The formation energy is relative to fcc Sr (ferromagnetic in r²SCAN, unlike the real metal; the moments lower that metal by about 8 meV per Sr atom), fcc Pd (ferromagnetic in r²SCAN, unlike the real metal; the moments lower that metal by about 10 meV per Pd atom) and tetragonal In.", "Our list of phases has no other structure of this formula, so none was compared."], "values": {"formation_energy_eV_per_atom": -0.703, "energy_above_hull_meV_per_atom": 13, "cohesive_energy_eV_per_atom": 3.56, "band_gap_eV": 0.0, "states_at_fermi_level_per_eV_per_atom": 0.42, "unenhanced_sommerfeld_coefficient_mJ_per_K2_per_mol_of_atoms": 1.0, "density_g_per_cm3": 7.24, "volume_Å3_per_atom": 23.92, "magnetic_order": "none", "dimensions_of_bonding": 3, "is_polar": false, "nearest_neighbours_Å": {"Pd–In": 2.75, "Sr–Pd": 3.23}, "neighbours": {"Sr1": "6 Pd at 3.29 Å and 8 In at 3.76 Å", "Sr2": "6 Pd (4 at 3.23 and 2 at 3.29 Å), 6 In (4 at 3.37 and 2 at 3.48 Å) and 1 Sr at 3.59 Å", "Pd1": "2 In at 2.75 Å (143° apart), 1 Pd at 3.04 Å and 6 Sr (4 at 3.23 and 2 at 3.29 Å)", "Pd2": "6 In (4 at 2.79 and 2 at 2.90 Å) and 3 Sr at 3.29 Å", "In": "4 Pd (1 at 2.75, 2 at 2.79 and 1 at 2.90 Å), 3 In (1 at 3.10 and 2 at 3.30 Å) and 5 Sr (2 at 3.37, 1 at 3.48 and 2 at 3.76 Å)"}, "lowest_mixture_of_other_formulas": [{"formula": "SrPdIn", "space_group": "Pnma", "share_of_atoms": 0.545, "formation_energy_eV_per_atom": -0.72, "structure_is_from": "the Materials Project"}, {"formula": "SrPd3In2", "space_group": "P6mm", "share_of_atoms": 0.273, "formation_energy_eV_per_atom": -0.719, "structure_is_from": "our own calculations"}, {"formula": "SrPdIn2", "space_group": "Cmcm", "share_of_atoms": 0.182, "formation_energy_eV_per_atom": -0.697, "structure_is_from": "the Materials Project"}], "energy_above_that_mixture_meV_per_atom": 13}, "structure": {"cell": {"a": 4.426, "b": 7.906, "c": 15.041}, "sites": [["Sr", "2a", 0, 0, 0], ["Sr", "4j", 0.5, 0, 0.3807], ["Pd", "4h", 0, 0.1923, 0.5], ["Pd", "4i", 0, 0, 0.2185], ["In", "8l", 0, 0.3038, 0.3265]], "relaxed_in": "r²SCAN", "before_relaxation": {"source": "a calculated one from the Alexandria database", "space_group": "Immm", "cell": {"a": 4.415, "b": 8.049, "c": 15.188}, "sites": [["Sr", "2a", 0, 0, 0], ["Sr", "4j", 0.5, 0, 0.3803], ["Pd", "4h", 0, 0.1914, 0.5], ["Pd", "4i", 0, 0, 0.22], ["In", "8l", 0, 0.3037, 0.3277]]}}, "notes_on_the_results": {"notes": ["The relaxed crystal is itself among the listed phases, one from Alexandria.", "No lower state came from starting with parallel spins."]}, "run_times": {"relaxation_and_ground_state": ["The learned potential PET-MAD, first guess at the structure, which DFT may not use (11 atoms): 12 s on 4 vCPUs (AMD EPYC).", "r²SCAN single point, 4 runs (11 atoms): from 12 s (135 k-points, light settings) to 16 s (45 k-points, spin-polarised) on 4 vCPUs (AMD EPYC), summing to 56 s.", "r²SCAN single point (11 atoms, 384 k-points): 10 s on 16 vCPUs (AMD EPYC).", "r²SCAN relaxation, 2 runs (11 atoms): 13 s (160 k-points, 5 steps) and 43 s (384 k-points, 4 steps) on 16 vCPUs (AMD EPYC).", "r²SCAN single point with band energies (11 atoms, 192 k-points, bands at 175 k-points): 21 s on 16 vCPUs (AMD EPYC).", "Together these used 28 vCPU-minutes."]}}